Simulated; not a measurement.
{"formula": "LiAg2NbSe4", "space_group": "P-42m", "property": "spin–orbit splittings at the band edges", "method": {"name": "r²SCAN with spin–orbit coupling", "program": "dft", "known_error": "In our tests on 11 semiconductors with no atom heavier than tellurium, r²SCAN's split-off energies were typically 5% under the measured ones (in Carrier and Wei, arXiv:cond-mat/0403409), while its gaps are usually too narrow, and its spin splittings have had only one test against measurement (Sakano et al., arXiv:1205.3005)."}, "notes": ["The bands, and so the gap, were made self-consistent with spin–orbit coupling, with no atom moved.", "The remaining notes are on the crystal's structure and ground state.", "r²SCAN+rVV10 puts Cu's and Ag's filled d levels too high, so such a compound's gap is typically 0.6 to 1.1 eV too narrow, and can close."], "values": {"r²SCAN_gap_without_the_coupling_eV": 1.35, "r²SCAN_gap_with_the_coupling_eV": 1.35, "valence_top_at": "M", "conduction_bottom_at": "X", "valence_spin_splitting_meV": 0, "valence_spin_splitting_coefficient_α_eV_Å": "under 0.05", "conduction_spin_splitting_meV": 0, "conduction_spin_splitting_coefficient_α_eV_Å": 0.08}, "structure": {"cell": {"a": 6.055, "c": 6.255}, "sites": [["Li", "1a", 0, 0, 0], ["Ag", "2f", 0.5, 0, 0.5], ["Nb", "1c", 0, 0, 0.5], ["Se", "4n", 0.2272, 0.2272, 0.2608]], "relaxed_in": "r²SCAN+rVV10", "starting_structure": "a calculated one, made by putting other elements into a structure from the Materials Project or the Crystallography Open Database and relaxing it with the learned potential PET-OMat"}, "ground_state": {"method": "r²SCAN+rVV10", "program": "dft", "energy_above_hull_meV_per_atom": 35, "magnetic_order": "none"}, "notes_on_the_results": {"notes": ["Without the coupling, neither edge is a threefold level that lies clear of the other bands, so no split-off energy is given.", "Spins at the valence edge: the band's two branches lie within 1 meV of each other. Near M they have no splitting that is linear in k, or one with a coefficient under 0.05 eV Å. The fit gives about 0.026, which is too small to be resolved here.", "Spins at the conduction edge: the band's two branches lie within 1 meV of each other. Near X they part by 2αk, with a linear coefficient α of 0.08 eV Å along [0 0 1], under 0.05 along [0 1 0], and next to nothing at right angles to both. The spins turn the opposite way to k as k goes round the point, in Dresselhaus's pattern. Their component along any one axis makes up at most 73% of their squared length, with each direction of k weighted by its splitting squared. Rashba's pattern makes up 0% of the spins' squared length, with the same weights."]}, "run_times": {"this_property": ["r²SCAN single point, 2 runs (8 atoms): 7 s (36 k-points) and 21 s (180 k-points) on 4 vCPUs (Intel Xeon).", "r²SCAN single point with band energies, 3 runs (8 atoms, 36 k-points): from 11 s (bands at 21 k-points) to 21 s (bands at 55 k-points) on 4 vCPUs (Intel Xeon), summing to 47 s.", "r²SCAN+SOC single point with band energies (8 atoms, 36 k-points, with a search for the band edges over many further k-points): 26 s on 16 vCPUs (Intel Xeon).", "Together these used 12 vCPU-minutes."]}}